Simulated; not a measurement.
{"formula": "InGaCrF6", "space_group": "C2", "property": "band gap", "method": {"name": "HSE06, without phonons or spin–orbit coupling", "program": "dft", "known_error": "In our tests on 44 magnetic insulators of 3d metals, HSE06 missed the measured gap, mostly an edge of absorption, by 0.7 eV on average, and was usually too wide."}, "notes": ["The least direct gap is taken within one spin.", "HSE06's band edges were sought on its k-mesh, at points where the ground state's bands lie at or near their edges, and where its own levels pointed to a narrower gap. So a place that symmetry doesn't fix is usually taken from those bands, and is only rough.", "Excitations within a partly filled d shell can absorb light far below this gap.", "HSE06 with spin–orbit coupling isn't set up here for magnets.", "Spin–orbit coupling, which is left out, may change this gap.", "Coordinates of k are in the reciprocal axes of the conventional cell.", "The remaining notes are on the crystal's structure and ground state.", "r²SCAN+U can choose the wrong magnetic order, or give one to a crystal that really has none."], "caution": "The crystal's structure or ground state is in some doubt; see the notes after the results.", "structure": {"cell": {"a": 5.627, "b": 9.039, "c": 5.871, "beta": 91.45}, "sites": [["In", "2a", 0, 0, 0], ["Ga", "2b", 0, 0.3231, 0.5], ["Cr", "2b", 0, 0.6612, 0.5], ["F", "4c", 0.1215, 0.4872, 0.679], ["F", "4c", 0.1396, 0.1883, 0.7028], ["F", "4c", 0.2057, 0.8135, 0.6584]], "relaxed_in": "r²SCAN+U (U = 1 eV on Cr)", "starting_structure": "a calculated one from the Alexandria database"}, "values": {"band_gap_eV": 3.7, "gap_type": "indirect", "valence_top_at": "near k = (0.17, 0, 0.33)", "conduction_bottom_at": "zone-boundary point k = (0.5, 0.5, 0)", "least_direct_gap_eV": 3.73, "least_direct_gap_at": "zone-boundary point k = (0, 0, 0.5)", "band_gap_with_spin_orbit_eV": null, "sizes_of_the_largest_moments_within_atomic_spheres_μB": {"Cr": 3.16}}, "ground_state": {"method": "r²SCAN+U", "program": "dft", "energy_above_hull_meV_per_atom": 84, "band_gap_eV": 2.14, "magnetic_order": "ferromagnetic", "kind_of_order_is_decided_in_this_method": false}, "notes_on_the_results": {"notes": ["Both edges belong to the majority spin.", "The remaining notes are on the crystal's structure and ground state.", "The magnetic order is undecided, since the lowest states are too close to rank with confidence.", "The gap depends on the order: in r²SCAN+U and on the same k-points, another state, with opposed spins and no net moment, has a gap that is 0.11 eV wider."]}, "run_times": {"this_property": ["HSE06 single point with band energies (9 atoms, 48 k-points, bands at 6 k-points, spin-polarised): 45 s on 16 vCPUs (AMD EPYC)."]}}